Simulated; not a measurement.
{"formula": "Ti4C3N", "space_group": "R-3m", "property": "phonon-limited electrical resistivity", "method": {"name": "Harmonic phonons and their coupling to the electrons by linear response in r²SCAN, without spin–orbit coupling, and then the Boltzmann equation, whose result our own script scales to the converged plasma energy", "program": "dft", "known_error": "In our tests it gave 0.35 to 1.6 times the measured resistivities of 37 compounds, and typically 0.85 times."}, "notes": ["The mesh of phonons stands for a supercell 12 Å wide. The electrons' smearing of 0.4 eV, with which the phonons were calculated, can hide a weak charge-density wave. For the sums over the Fermi surface, the phonons and their coupling were interpolated onto a much denser mesh.", "The resistivity that is given without an axis is the inverse of the conductivity's mean over directions, the mean free path is a mean too, and the plasma energy a root mean square.", "In our tests on 20 superconductors, λ in r²SCAN was typically 1.5 times the value inferred from experiment."], "caution": "Some of these results are doubtful; see the notes after them.", "structure": {"cell": {"a": 3.044, "c": 29.805}, "sites": [["Ti", "6c", 0, 0, 0.1241], ["Ti", "6c", 0, 0, 0.3746], ["C", "3a", 0, 0, 0], ["C", "6c", 0, 0, 0.2487], ["N", "3b", 0, 0, 0.5]], "relaxed_in": "r²SCAN", "starting_structure": "a calculated one from the Materials Project"}, "values": {"resistivity_300K_microohm_cm": 14, "resistivity_by_axis_300K_microohm_cm": {"a": 12, "c": 20}, "resistivity_rise_300K_percent_per_K": 0.52, "resistivity_77K_microohm_cm": 0.58, "resistivity_of_8nm_wire_along_best_of_three_axes_300K_microohm_cm": 30, "current_weighted_mean_free_path_300K_nm": 13, "drude_lifetime_300K_fs": 18, "electronic_thermal_conductivity_by_wiedemann_franz_300K_W_per_m_K": 53, "plasma_energy_eV": 4.4, "plasma_energy_by_axis_eV": {"a": 4.8, "c": 3.5}, "root_mean_square_fermi_speed_1e6_m_per_s": 0.67, "states_of_both_spins_at_fermi_level_per_eV_per_atom": 0.16, "electron_phonon_coupling_lambda": 0.25, "transport_electron_phonon_coupling": 0.31, "phonon_energy_below_which_half_of_the_transport_coupling_lies_meV": 45, "phonon_energy_below_which_half_of_the_resistivity_at_77K_lies_meV": 26}, "ground_state": {"method": "r²SCAN", "program": "dft", "energy_above_hull_meV_per_atom": 6, "magnetic_order": "none"}, "notes_on_the_results": {"notes": ["The density of states is averaged over much less than 0.1 eV, and a mean over that range differs from it.", "In μΩ cm, the resistivity is 1207 times the transport coupling, λ_tr, over the square of the plasma energy in eV, times 0.72 for how fully 300 K excites the phonons, and times 0.99 for the rest: the current favours the states that scatter least, and the bands change within kT of the Fermi level. The rise with temperature and the value at 77 K are by Ziman's formula, which at 77 K lay 10 to 80% above the full Boltzmann equation in our tests.", "The wire is a square one along a, the best of three directions at right angles, whose walls scatter every electron diffusely. Wires in other directions may differ: in our two tests on cubic metals, they gave up to 7% more in NiAl, and about twice as much in ReO₃.", "The mean free path isn't scaled to the converged plasma energy, and its convergence with the mesh for the Fermi surface wasn't checked. With an eighth of the points on the mesh for the Fermi surface, the resistivity comes out within 1%, and the wire's differs by under 1%. The full mesh's density of states is within 3% of the converged one. The phonons' own mesh wasn't refined. At q = (0, 0, 1.5) and q = (0.5, 0, 0.5) in the reciprocal axes of the cell that is given, where a distortion would double the primitive cell, the phonons are merely interpolated, so an instability there could be missed."]}, "run_times": {"this_property": ["r²SCAN single point (8 atoms, 128 k-points): 3 s on 4 vCPUs (AMD EPYC).", "r²SCAN single point (8 atoms, 1,024 k-points): 10 s on 16 vCPUs (Intel Xeon).", "r²SCAN relaxation (8 atoms, 432 k-points, 4 steps): 3 s on one H100 GPU.", "r²SCAN DFPT electron–phonon coupling with its ground state, Boltzmann resistivity and Eliashberg equations (8 atoms, 432 k-points, 16-point q-mesh, 8,192-point fine k- and q-mesh): 11 min on 60 vCPUs (AMD EPYC).", "Together these used 11 vCPU-hours and 3 s of an H100."]}}